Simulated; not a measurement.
{"material": "amorphous Si₆₆H₃₄ at 2.218 g/cm³", "family": "covalent amorphous films", "design": {"base": "Si", "second": "H", "second_percent": 34, "third": null, "third_percent": 0, "fourth": null, "fourth_percent": 0, "packing": 103}, "nominal_atomic_percent": {"H": 34.0, "Si": 66.0}, "method": "One cell of this glass, which learned potentials quenched from the melt and DFT then relaxed. One cell's values scatter about the glass's. Springs hindered gas molecules from forming while it was hot, and where there is Si they also hinder any O from bonding to C or H. The density is an input. So fast a quench leaves far more dangling bonds than a real film has, and the composition may really crystallise or unmix. VASP then calculated the cells in r²SCAN+rVV10 at one k-point, without spin. A cell counts as relaxed if no force is over 0.15 eV/Å. A learned potential proposes how the ions follow a strain or a field, and directions in which it slides are pinned. That can leave one cell's modulus a fifth too high. The moduli are Voigt's averages, an upper bound. Neighbours are counted within 0.4 Å of the sum of their covalent radii but not across four-membered rings, and their means are over the atoms other than hydrogen. The mean bond length averages each kind of bond's median, and leaves out bonds to hydrogen. The formation energy is from the elements' crystals and molecules, whose runs had their own cutoff and k-meshes, with no correction. The electrons' responses are plain r²SCAN's. The spectrum is of independent electrons on a finer mesh, with the empty bands raised by HSE06's shift. The index is at 633 nm, from ε∞ in a finite field, with that spectrum's dispersion. A defect's absorption can pull a cell's index below √ε∞.", "check_against_measurements": {"summary": "Against measurements on deposited films, at their measured densities, this method's mean error, and its root-mean-square error in a change, were: Young's modulus 15% high and 31% (9 cases, and 4 with no value); index 31% high and 76% (10 cases, and 7 with no value); dielectric constant κ 4% low and 23% (13 cases, and 1 with no value). Over amorphous materials of all sorts, they were 1% high and 2% for 50 bond lengths, and 1% high and 13% for 53 coordination numbers. The index did no better than predicting no change. No formation energy or thermal conductivity was compared.", "properties": {"Young's modulus": {"bar": "missed, with an error in a change of 31%, against a bar of 22% and 143% for predicting no change", "least_change_taken_as_resolved": "37%"}, "dielectric constant κ": {"bar": "missed, with an error in a change of 23%, against a bar of 15% and 40% for predicting no change", "least_change_taken_as_resolved": "27%"}, "mean bond length": {"bar": "missed, with an error in a change of 2.7% among films, against a bar of 2% and 22% for predicting no change", "least_change_taken_as_resolved": "4%"}, "mean coordination number": {"bar": "missed, with an error in a change of 13% (15% among films), against a bar of 10% and 69% for predicting no change", "least_change_taken_as_resolved": "17%"}}, "failed": {"refractive index": "an error in a change of 76%, against a bar of 3.5% and 18% for predicting no change"}}, "atoms_in_the_cell": {"H": 44, "Si": 86}, "density_g_per_cm3": 2.218, "youngs_modulus_gpa": 92.059, "mean_coordination": 4.012, "mean_bond_length_angstrom": 2.313, "formation_energy_ev_per_atom": 0.232, "pressure_gpa": 6.106, "static_dielectric_constant": 12.744, "refractive_index": 3.687, "bulk_modulus_gpa": 65.993, "shear_modulus_gpa": 36.315, "electronic_dielectric_constant": 11.152, "hse06_gap_between_levels_at_gamma_ev": 0.855, "failures": [], "structure_from_the_learned_potential": {"cubic_cell_side_angstrom": 12.257, "positions_angstrom": {"H": [[6.936, 7.783, 9.253], [3.105, 7.881, 2.89], [1.403, 10.911, 0.143], [5.376, 11.058, 10.361], [5.581, 6.553, 2.07], [4.879, 9.028, 7.292], [2.232, 8.407, 5.389], [4.113, 8.392, 4.859], [3.372, 8.039, 7.854], [4.835, 7.194, 9.927], [8.751, 8.818, 2.272], [5.327, 4.701, 4.345], [4.756, 6.439, 3.887], [8.528, 9.123, 7.037], [2.267, 9.407, 9.079], [2.224, 8.27, 0.881], [8.359, 7.904, 5.359], [10.76, 1.193, 11.772], [1.252, 8.731, 7.567], [9.405, 6.705, 7.406], [8.467, 4.914, 6.42], [0.228, 0.086, 11.09], [11.261, 7.746, 2.463], [8.827, 3.356, 4.048], [7.577, 4.905, 3.454], [9.691, 9.054, 4.256], [4.463, 8.518, 1.16], [8.548, 8.855, 10.559], [10.778, 8.064, 6.391], [0.231, 9.685, 5.774], [5.717, 8.701, 11.543], [8.26, 3.13, 2.367], [6.628, 7.541, 6.928], [0.74, 11.293, 4.346], [5.746, 9.283, 9.247], [0.603, 10.697, 8.787], [4.382, 0.099, 1.453], [8.496, 7.078, 3.343], [6.827, 6.092, 5.061], [4.953, 5.949, 6.25], [2.973, 4.34, 4.932], [0.265, 7.537, 9.058], [4.023, 0.292, 11.202], [1.138, 7.493, 3.06]], "Si": [[7.563, 11.541, 4.313], [1.697, 11.267, 1.545], [6.492, 4.827, 8.913], [9.661, 10.535, 4.411], [10.667, 4.779, 9.625], [6.644, 11.403, 11.028], [10.198, 11.486, 10.332], [0.765, 2.173, 5.235], [3.136, 11.934, 10.179], [0.322, 2.324, 3.009], [9.398, 5.743, 0.944], [0.195, 4.609, 3.438], [11.346, 6.953, 0.976], [4.885, 1.763, 7.8], [0.43, 0.387, 6.602], [2.87, 6.701, 8.252], [1.293, 3.808, 8.056], [2.465, 11.511, 6.425], [0.681, 4.778, 10.101], [9.632, 4.09, 11.609], [8.942, 12.203, 7.355], [1.828, 1.314, 1.633], [4.274, 3.286, 11.434], [10.614, 5.26, 4.725], [5.563, 10.988, 5.193], [10.569, 1.368, 2.541], [3.218, 2.38, 4.925], [4.94, 8.626, 10.288], [9.667, 2.253, 4.561], [3.879, 5.524, 11.82], [11.261, 8.212, 9.481], [10.207, 2.99, 8.222], [1.671, 8.396, 11.765], [6.56, 2.496, 6.375], [7.765, 2.83, 11.909], [0.331, 10.496, 3.162], [11.644, 7.107, 5.662], [11.108, 3.351, 5.993], [10.612, 11.316, 2.404], [11.411, 10.359, 8.659], [9.648, 6.689, 8.869], [7.608, 6.649, 9.923], [2.903, 9.686, 10.383], [10.821, 11.218, 6.499], [5.642, 2.779, 9.676], [8.503, 1.899, 1.586], [5.585, 10.328, 7.372], [1.593, 9.388, 6.299], [2.259, 2.227, 11.847], [8.072, 1.034, 5.602], [8.313, 10.202, 9.983], [3.712, 0.008, 4.575], [6.703, 10.729, 0.981], [4.603, 5.306, 7.545], [7.029, 0.309, 2.333], [2.973, 5.01, 1.66], [1.105, 5.919, 6.872], [10.906, 2.438, 0.317], [0.15, 1.819, 8.417], [5.418, 8.87, 4.341], [8.839, 5.639, 3.214], [7.238, 1.288, 10.369], [1.952, 5.421, 4.784], [10.321, 10.422, 0.217], [6.953, 7.493, 5.485], [0.541, 3.653, 12.097], [3.383, 6.513, 3.359], [8.42, 9.199, 0.869], [3.774, 11.355, 2.372], [5.091, 9.476, 2.103], [7.846, 10.223, 7.771], [5.864, 6.019, 0.721], [11.659, 8.663, 11.748], [7.776, 7.084, 12.219], [3.396, 3.343, 7.163], [8.04, 3.915, 7.448], [3.331, 2.774, 2.59], [1.191, 0.9, 10.29], [5.947, 3.663, 0.771], [0.698, 5.364, 1.347], [5.602, 2.194, 2.513], [4.069, 11.904, 8.085], [5.457, 3.243, 4.532], [0.017, 8.224, 3.675], [9.263, 1.115, 9.293], [2.183, 6.497, 10.502]]}}, "structure_relaxed_by_dft": {"cubic_cell_side_angstrom": 12.257, "positions_angstrom": {"H": [[6.89, 7.783, 9.304], [3.092, 7.906, 2.92], [1.387, 10.877, 0.152], [5.361, 11.062, 10.323], [5.606, 6.573, 2.098], [4.814, 9.013, 7.246], [2.298, 8.479, 5.37], [4.193, 8.441, 4.908], [3.466, 8.033, 7.818], [4.792, 7.194, 9.927], [8.767, 8.767, 2.269], [5.419, 4.738, 4.264], [4.732, 6.437, 3.96], [8.456, 9.16, 6.98], [2.344, 9.443, 9.073], [2.24, 8.273, 0.866], [8.402, 7.809, 5.425], [11.035, 1.646, 10.755], [1.337, 8.802, 7.59], [9.503, 6.671, 7.393], [8.42, 4.974, 6.491], [0.31, 0.027, 11.088], [11.175, 7.763, 2.489], [9.786, 3.115, 3.738], [7.625, 4.691, 3.527], [9.623, 9.129, 4.23], [4.452, 8.452, 1.176], [8.503, 8.841, 10.536], [10.771, 8.184, 6.359], [0.271, 9.67, 5.751], [5.741, 8.67, 11.552], [8.085, 2.886, 2.867], [6.575, 7.529, 6.946], [0.685, 11.287, 4.327], [5.749, 9.266, 9.244], [0.58, 10.679, 8.802], [4.408, 0.043, 1.473], [8.288, 7.009, 3.374], [6.78, 6.059, 5.077], [4.931, 5.863, 6.243], [3.004, 4.401, 4.985], [0.249, 7.482, 9.045], [4.122, 0.336, 11.196], [1.129, 7.478, 2.974]], "Si": [[7.577, 11.686, 4.333], [1.708, 11.294, 1.537], [6.437, 4.808, 8.927], [9.635, 10.617, 4.388], [10.629, 4.815, 9.724], [6.608, 11.373, 11.047], [10.187, 11.463, 10.33], [0.044, 2.002, 5.179], [3.195, 11.979, 10.202], [0.11, 2.331, 2.937], [9.392, 5.715, 1.042], [0.146, 4.598, 3.472], [11.366, 6.913, 0.994], [4.89, 1.784, 7.804], [0.376, 0.346, 6.677], [2.89, 6.726, 8.219], [1.17, 3.842, 7.967], [2.465, 11.583, 6.398], [0.688, 4.841, 10.029], [9.676, 4.078, 11.715], [8.869, 12.23, 7.386], [1.749, 1.342, 1.669], [4.275, 3.28, 11.452], [10.579, 5.296, 4.744], [5.606, 11.022, 5.194], [10.668, 1.319, 1.829], [3.397, 2.397, 4.933], [4.949, 8.62, 10.3], [9.995, 2.194, 4.879], [3.853, 5.518, 11.812], [11.257, 8.17, 9.496], [10.138, 2.976, 8.409], [1.677, 8.419, 11.752], [6.59, 2.585, 6.415], [7.826, 2.824, 12.103], [0.32, 10.5, 3.114], [11.596, 7.178, 5.639], [11.083, 3.674, 6.33], [10.611, 11.318, 2.33], [11.386, 10.319, 8.673], [9.615, 6.682, 8.874], [7.569, 6.623, 9.921], [2.938, 9.728, 10.403], [10.762, 11.208, 6.551], [5.642, 2.75, 9.722], [8.484, 1.91, 1.825], [5.525, 10.311, 7.352], [1.635, 9.437, 6.296], [2.282, 2.213, 11.868], [8.136, 1.169, 5.621], [8.289, 10.197, 9.974], [3.752, 0.025, 4.567], [6.676, 10.67, 0.995], [4.538, 5.228, 7.532], [6.963, 0.295, 2.303], [2.988, 5.002, 1.687], [1.118, 6.009, 6.818], [11.12, 2.334, 12.064], [0.101, 1.819, 8.462], [5.497, 8.887, 4.349], [8.768, 5.602, 3.283], [7.215, 1.299, 10.538], [1.939, 5.417, 4.757], [10.283, 10.357, 0.192], [6.971, 7.456, 5.514], [0.641, 3.722, 12.0], [3.383, 6.528, 3.375], [8.402, 9.14, 0.866], [3.768, 11.308, 2.39], [5.073, 9.422, 2.114], [7.776, 10.234, 7.758], [5.828, 6.005, 0.746], [11.654, 8.628, 11.763], [7.771, 7.025, 12.23], [3.27, 3.259, 7.133], [8.054, 3.957, 7.524], [3.269, 2.739, 2.627], [1.233, 0.892, 10.287], [5.932, 3.66, 0.783], [0.708, 5.329, 1.37], [5.544, 2.2, 2.527], [4.075, 11.924, 8.081], [5.515, 3.288, 4.549], [0.026, 8.222, 3.61], [9.169, 1.078, 9.371], [2.201, 6.533, 10.469]]}}, "run_times": ["melt and quenches on learned NEPs in LAMMPS, and an anneal on PET-MAD-S 1.6, 6 runs (129 to 130 atoms): 5,439 to 5,629 s each on 4 vCPUs (AMD EPYC).", "r²SCAN+rVV10 relaxation in VASP, 6 runs (129 to 130 atoms): 279 to 1,125 s each on 16 vCPUs (AMD EPYC, Intel Xeon).", "r²SCAN response to a field in VASP, with no result: 27 s on 16 vCPUs (Intel Xeon).", "r²SCAN+rVV10 elastic constants in VASP, 5 runs (129 to 130 atoms): 482 to 873 s each on 16 vCPUs (AMD EPYC, Intel Xeon).", "HSE06 levels in VASP, 4 runs (129 to 130 atoms): 53 to 93 s each on 16 vCPUs (AMD EPYC).", "r²SCAN optical spectrum in VASP, 4 runs (129 to 130 atoms): 209 to 343 s each on 16 vCPUs (AMD EPYC, Intel Xeon).", "r²SCAN response to a field in VASP, 3 runs (129 to 130 atoms): 547 to 696 s each on 16 vCPUs (AMD EPYC, Intel Xeon).", "r²SCAN+rVV10 force constants in VASP, 3 runs (129 to 130 atoms): 284 to 542 s each on 16 vCPUs (AMD EPYC, Intel Xeon).", "r²SCAN+rVV10 elastic constants in VASP, with no result: 602 s on 16 vCPUs (Intel Xeon)."]}